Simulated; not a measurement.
{"formula": "NbO2", "space_group": "I4_1/a", "property": "point defect", "of": {"defect": "N on O's site", "site": ["O", "16f", 0.1094, 0.3851, 0.4868]}, "method": {"name": "r²SCAN supercell at one k-point, searched from several starting structures in PBEsol, relaxed in VASP, given its energies by single points in our DFT code, corrected for its size, and set against HSE06's band edges", "program": "VASP 6.6.1 for the supercells' structures, with our DFT code for their energies, our DFT code for the band edges and the permittivity, and pydefect 0.10.1 for the correction", "known_error": "Twenty-four acceptors' levels were 0.26 eV from measured ones on average, and mostly too deep; formation energies were 0.5 eV off for Schottky and Frenkel pairs, nearly all in halides, and a like calculation of neutral oxygen vacancies was 0.8 eV off. All those tests but the oxygen vacancies' had VASP's energies for the supercells, and not our DFT code's. The cells weren't relaxed again in our DFT code, which would usually change the energies only slightly."}, "notes": ["N₂ and O₂ are taken as no richer than at 1000 K and 1 bar, and all else is at 0 K.", "Only the nearest neighbours are listed, so longer bonds may be left out.", "The remaining notes are on the crystal's structure and ground state.", "A crystal with this formula and space group has been made, but this one began from another, predicted structure, and needn't have the same arrangement of atoms."], "caution": "Some of these results are doubtful; see the notes after them.", "structure": {"origin_choice": 2, "cell": {"a": 9.688, "c": 5.991}, "sites": [["Nb", "16f", 0.0115, 0.0078, 0.2767], ["O", "16f", 0.1027, 0.4012, 0.0078], ["O", "16f", 0.1094, 0.3851, 0.4868]], "relaxed_in": "r²SCAN", "starting_structure": "a calculated one from the Open Quantum Materials Database"}, "values": {"host_band_gap_eV": 1.28, "stable_charges": null, "transition_levels": null, "formation_energy_with_fermi_level_at_valence_band_top_eV": {"-1": 1.66}, "formation_energy_with_fermi_level_in_mid_gap_eV": null, "growth_for_these_energies": {"favours_the_defect": "most", "chemical_potentials_from_elements_at_0_K_eV": {"N": -1.33, "O": -3.52}, "in_equilibrium_with": ["solid Nb₁₂O₂₉ from the Materials Project", "solid NbN from the Materials Project"]}}, "ground_state": {"method": "r²SCAN", "program": "our DFT code", "energy_above_hull_meV_per_atom": 0, "magnetic_order": "none"}, "notes_on_the_results": {"notes": ["Charges from +1 to −1 were calculated, in a supercell of 72 atoms whose images lie 9.7 Å apart. There, at one mean-value k-point, away from Γ, VASP relaxed ten defect structures with PBEsol, and then, with r²SCAN, the best at each charge that the defect held. A relaxation stops, often at its first step in the second functional, once it is predicted to gain under 4 meV more in the first or 8 meV in the second, and that gain is counted. One that runs out of steps may have up to 50 meV left. The size correction (after Kumagai and Oba) uses a static permittivity of 21 to 32 by axis. Of two sites it is on the one that is lowest at a charge of −1, by 0.32 eV in PBEsol. Its other charges were started only there, and on another site its levels may differ.", "Aligned by the mean electrostatic potential, HSE06's valence-band top lies 0.45 eV below r²SCAN's, and its conduction-band bottom 0.33 eV above r²SCAN's, whose gap is 0.50 eV with the supercell's settings. Unless it is said below, a deep level stays put while those edges move, so its depth changes by that edge's shift.", "The formation energies and levels are from single points in our DFT code with r²SCAN, at the same k-point, on the structures that VASP relaxed: the perfect cell's and the defect's at charges of +1, 0 and −1. The elements' energies are our DFT code's too, as the chemical potentials are. The structures, the spins and the orbitals that decide which states count are VASP's. So are r²SCAN's own gap and band edges above.", "At a charge of −1, it has 3 Nb at 1.93 to 2.09 Å, where O had 3 Nb at 2.01 to 2.08 Å. At a charge of +1, it has 3 Nb at 1.96 to 2.15 Å, where O had 3 Nb at 2.01 to 2.08 Å.", "Not every starting structure settled in the search for a distortion that traps an electron at a charge of +1, so a lower state at a charge of 0 may have been missed.", "These further numbers aren't settled. A state at a charge of 0 isn't counted, since a carrier might trap itself more deeply. If it is counted, then by r²SCAN's own states, at +1, 0 and −1, the metastable (+1/0) lies 0.42 eV below the conduction-band bottom.", "At a charge of +1, but for the move of the valence-band top to HSE06's, holes are bound hardly more deeply than in the perfect crystal, if at all, and may lie on the host. So that charge isn't counted. Whether a charge more positive than −1 is stable isn't known, since that turns on an energy that this method can't give.", "These numbers aren't settled, and are only for information. With the Fermi level at the valence-band top, the formation energy came out at 0.01 eV at a charge of +1. Counted from the valence-band top, the runs put the level (+1/−1) at 0.83 eV.", "With two or more holes, this defect may have a lower structure than the search found, since the atoms around it can then bond or move in more ways than were tried. So the values that this is likeliest to change aren't given, and the others are for the structures that were found.", "The remaining notes are on the crystal's structure and ground state.", "At its size, the gap in r²SCAN is typically 20 to 40% too narrow, by our tests, and can be under half the real one."]}, "run_times": {"this_property": ["Our DFT code, r²SCAN single point (24 atoms, 32 k-points): 9 s on 4 vCPUs (AMD EPYC).", "Our DFT code, HSE06 single point with band energies (24 atoms, 81 k-points, bands at 2 k-points): 2.3 min on 16 vCPUs (AMD EPYC).", "Our DFT code, r²SCAN single point with band energies (24 atoms, 81 k-points, bands at 4 k-points): 13 s on 4 vCPUs (AMD EPYC).", "Our DFT code, r²SCAN DFPT Γ-point phonons, permittivity and Born charges with their ground state (24 atoms, 160 k-points, further k-points of its own for the field's response): 1.9 min on 16 vCPUs (AMD EPYC).", "pydefect, finite-size charge corrections, 9 runs: 2 to 3 s each on 4 vCPUs (AMD EPYC), summing to 19 s.", "Our DFT code, r²SCAN single point, 4 runs (72 atoms, 1 k-point): from 30 s to 63 s (spin-polarised) on 4 vCPUs (Intel Xeon), summing to 2.6 min.", "Its runs, timed or not, include those on the perfect crystal, and any on an element, but not those behind its hull of competing phases."]}}